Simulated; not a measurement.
{"material": "amorphous As₂₈Ge₂₆Se₂₈Te₁₈", "family": "infrared chalcogenide glasses", "design": {"base": "As", "second": "Ge", "second_percent": 26, "third": "Te", "third_percent": 18, "fourth": "Se", "fourth_percent": 28}, "nominal_atomic_percent": {"As": 28.0, "Ge": 26.0, "Se": 28.0, "Te": 18.0}, "method": "One cell of this glass, which learned potentials quenched from the melt and DFT then relaxed. One cell's values scatter about the glass's. The melts were cooled under a load, which was chosen to bring six trial glasses near their measured densities. So fast a quench leaves more disorder than a real glass has, and the composition may really crystallise or unmix. VASP then calculated the cells in r²SCAN+rVV10 at one k-point, without spin. A cell counts as relaxed if no force is over 0.15 eV/Å. A learned potential proposes how the ions follow a strain or a field, and directions in which it slides are pinned. That can leave one cell's modulus a fifth too high. The moduli are Voigt's averages, an upper bound. Neighbours are counted within 0.4 Å of the sum of their covalent radii but not across four-membered rings, and their means are over the atoms. The mean bond length averages each kind of bond's median. The formation energy is from the elements' crystals and molecules, whose runs had their own cutoff and k-meshes, with no correction. The electrons' responses are plain r²SCAN's. The spectrum is of independent electrons on a finer mesh, with the empty bands raised by HSE06's shift. Tauc's line is fitted where α is 100,000 to 400,000 per cm. The index is at 1550 nm, from that spectrum alone. The index leaves out the defects' absorption, below the Tauc gap or under 0.25 eV in r²SCAN. A nearly gapless cell's index can be a fifth from the others'.", "check_against_measurements": {"summary": "Against measurements on chalcogenide films and glasses, this method's mean error, and its root-mean-square error in a change, were: density 3% low and 4% (32 cases, and 1 with no value); Young's modulus 14% low and 20% (32 cases); index 7% high and 11% (18 cases); dielectric constant κ 4% high and 24% (8 cases, and 2 with no value); Tauc gap 22% low and 29% (27 cases). Over amorphous materials of all sorts, they were 1% high and 2% for 50 bond lengths, and 1% high and 13% for 53 coordination numbers. Between like materials the Tauc gap did no better than predicting no change. There were too few cases to judge dielectric constant κ. No formation energy or thermal conductivity was compared.", "properties": {"density": {"bar": "met", "least_change_taken_as_resolved": "10%"}, "Young's modulus": {"bar": "missed, with an error in a change of 20%, against a bar of 13% and 44% for predicting no change", "least_change_taken_as_resolved": "22%"}, "refractive index": {"bar": "missed, with an error in a change of 11%, against a bar of 3.5% and 22% for predicting no change", "least_change_taken_as_resolved": "13%"}, "mean bond length": {"bar": "missed, with an error in a change of 2.7% among films, against a bar of 2% and 22% for predicting no change", "least_change_taken_as_resolved": "4%"}, "mean coordination number": {"bar": "missed, with an error in a change of 13% (15% among films), against a bar of 10% and 69% for predicting no change", "least_change_taken_as_resolved": "17%"}}, "failed": {"Tauc gap, between like materials": "an error in a change of 29%, against a bar of 9% and 24% for predicting no change"}}, "atoms_in_the_cell": {"As": 28, "Ge": 26, "Se": 28, "Te": 18}, "density_g_per_cm3": 4.681, "youngs_modulus_gpa": 20.343, "mean_coordination": 2.84, "mean_bond_length_angstrom": 2.496, "formation_energy_ev_per_atom": -0.013, "static_dielectric_constant": 15.079, "refractive_index": 3.355, "tauc_gap_ev": 0.947, "bulk_modulus_gpa": 15.619, "shear_modulus_gpa": 7.928, "electronic_dielectric_constant": 10.115, "hse06_gap_between_levels_at_gamma_ev": 1.03, "failures": [], "structure_from_the_learned_potential": {"cubic_cell_side_angstrom": 14.333, "positions_angstrom": {"As": [[8.547, 6.08, 7.231], [13.869, 6.807, 14.153], [2.61, 4.638, 9.009], [5.256, 5.203, 6.778], [13.781, 5.487, 11.978], [4.615, 13.932, 0.365], [12.607, 3.874, 5.829], [11.826, 11.67, 4.688], [12.074, 0.782, 4.406], [3.25, 6.665, 1.683], [9.469, 11.192, 12.825], [13.698, 11.674, 8.398], [10.143, 13.736, 1.856], [10.737, 4.446, 9.03], [6.923, 6.472, 5.386], [11.431, 3.082, 3.74], [14.034, 10.337, 10.462], [10.716, 4.92, 0.838], [14.01, 0.842, 7.69], [1.991, 12.113, 3.242], [6.56, 5.956, 8.718], [5.701, 12.083, 1.546], [8.968, 4.67, 10.825], [0.955, 7.39, 12.208], [3.222, 6.484, 7.444], [11.889, 1.636, 6.705], [8.973, 3.657, 7.393], [7.108, 3.706, 9.547]], "Ge": [[11.43, 6.833, 13.652], [13.194, 0.045, 14.066], [0.671, 3.526, 12.73], [4.626, 1.491, 9.609], [2.355, 13.707, 1.357], [9.643, 13.522, 13.692], [10.281, 11.4, 2.768], [13.861, 2.631, 9.344], [4.436, 11.793, 3.695], [11.308, 11.025, 8.142], [5.142, 11.296, 7.447], [8.924, 3.084, 12.735], [7.726, 10.124, 9.879], [9.347, 3.0, 5.052], [12.073, 9.271, 5.399], [11.59, 10.102, 1.088], [2.379, 9.358, 9.048], [0.162, 1.251, 4.16], [5.848, 5.434, 0.571], [4.607, 8.707, 1.879], [5.378, 12.72, 9.466], [2.751, 6.366, 13.58], [8.773, 7.866, 2.874], [14.25, 8.154, 3.444], [13.859, 2.377, 0.236], [6.332, 2.319, 5.659]], "Se": [[11.507, 0.09, 12.425], [0.134, 8.532, 8.901], [13.073, 13.736, 9.393], [5.435, 12.808, 5.626], [4.178, 10.571, 0.448], [3.491, 13.842, 10.342], [1.034, 1.905, 11.036], [4.616, 9.427, 4.121], [3.926, 7.649, 9.472], [0.139, 9.229, 5.539], [11.014, 2.91, 13.919], [6.104, 11.26, 11.209], [6.76, 7.759, 1.245], [8.245, 0.946, 4.763], [8.166, 5.034, 13.934], [2.047, 10.804, 10.904], [10.993, 8.758, 7.467], [0.557, 3.319, 5.291], [1.671, 6.521, 3.412], [12.53, 13.407, 1.765], [4.96, 6.743, 12.89], [11.621, 2.555, 10.18], [11.819, 11.011, 13.245], [2.743, 3.962, 13.753], [2.933, 10.475, 7.038], [8.31, 10.249, 3.329], [9.977, 8.396, 0.541], [6.97, 9.743, 7.631]], "Te": [[3.155, 2.448, 7.653], [1.431, 13.624, 5.299], [4.391, 1.505, 3.977], [13.317, 4.434, 1.78], [6.819, 0.396, 8.651], [7.671, 0.771, 12.884], [5.671, 1.675, 1.54], [0.029, 5.024, 8.541], [10.076, 12.532, 6.411], [11.848, 7.159, 3.825], [9.744, 11.912, 10.16], [1.035, 13.086, 13.509], [8.271, 7.796, 11.031], [1.547, 1.864, 1.934], [7.355, 4.358, 3.858], [5.178, 3.367, 11.358], [11.036, 7.649, 11.15], [14.168, 9.768, 1.403]]}}, "structure_relaxed_by_dft": {"cubic_cell_side_angstrom": 14.444, "positions_angstrom": {"As": [[8.494, 6.291, 7.617], [13.725, 6.608, 14.122], [2.614, 4.629, 9.17], [5.228, 5.176, 6.953], [13.637, 5.296, 12.019], [4.829, 14.204, 0.543], [12.79, 3.996, 5.912], [12.274, 11.637, 4.482], [12.239, 0.99, 4.315], [3.14, 7.155, 1.224], [9.386, 11.323, 13.225], [13.563, 11.761, 8.256], [10.454, 13.773, 1.917], [10.77, 4.534, 9.336], [6.882, 6.593, 5.709], [11.565, 3.354, 3.792], [13.918, 10.357, 10.271], [10.49, 4.846, 0.801], [14.076, 0.805, 7.757], [2.03, 12.341, 3.28], [6.469, 5.788, 9.025], [5.879, 12.337, 1.726], [8.937, 4.592, 11.109], [0.53, 7.353, 12.019], [3.205, 6.491, 7.583], [12.028, 1.729, 6.67], [9.03, 3.886, 7.637], [7.197, 3.515, 9.707]], "Ge": [[11.276, 6.747, 13.773], [13.437, 0.063, 14.189], [0.634, 3.494, 12.8], [4.602, 1.414, 9.744], [2.513, 13.919, 1.431], [9.869, 13.584, 13.9], [10.583, 11.37, 2.711], [13.922, 2.59, 9.435], [4.473, 11.964, 3.777], [11.144, 11.122, 8.017], [5.248, 11.341, 7.547], [9.015, 2.928, 12.968], [7.841, 10.215, 10.041], [9.53, 3.129, 5.289], [12.395, 9.265, 5.301], [11.759, 10.041, 1.004], [2.329, 9.448, 9.021], [0.235, 1.432, 4.174], [5.418, 5.919, 0.456], [4.679, 9.03, 1.779], [5.409, 12.744, 9.561], [2.517, 6.622, 13.291], [8.902, 7.871, 2.838], [0.078, 8.084, 3.256], [14.124, 2.377, 0.315], [6.458, 2.364, 5.912]], "Se": [[11.719, 0.008, 12.576], [0.117, 8.663, 8.625], [12.907, 13.816, 9.308], [5.497, 12.903, 5.74], [4.34, 10.962, 0.458], [3.449, 13.833, 10.327], [0.939, 1.799, 11.153], [4.624, 9.557, 4.07], [3.869, 7.743, 9.569], [0.368, 9.057, 5.395], [11.157, 2.843, 14.073], [6.11, 11.274, 11.3], [6.765, 7.987, 1.149], [8.396, 1.067, 5.025], [8.091, 4.47, 0.109], [1.81, 10.824, 10.879], [11.161, 8.818, 7.256], [0.637, 3.499, 5.332], [1.856, 6.472, 3.086], [12.847, 13.425, 1.749], [4.748, 7.294, 12.89], [11.642, 2.478, 10.191], [11.766, 10.96, 13.298], [2.669, 4.273, 13.709], [3.06, 10.529, 7.036], [8.637, 10.251, 3.442], [9.975, 8.403, 0.555], [7.177, 9.891, 7.738]], "Te": [[3.144, 2.434, 7.799], [1.491, 13.872, 5.33], [4.494, 1.552, 4.198], [13.462, 4.375, 1.801], [6.847, 0.376, 8.827], [7.872, 0.603, 13.014], [5.786, 1.83, 1.767], [0.049, 4.998, 8.691], [10.474, 12.666, 6.042], [12.074, 7.173, 3.683], [9.976, 11.676, 10.406], [1.27, 13.371, 13.622], [8.128, 7.83, 11.176], [1.731, 1.94, 1.998], [7.453, 4.51, 4.188], [5.23, 3.216, 11.538], [10.875, 7.655, 11.312], [14.373, 9.72, 1.236]]}}, "run_times": ["melt and quench on a learned NEP in LAMMPS, and an anneal on PET-MAD-S 1.6, 6 runs (100 atoms): 1,006 to 1,908 s each on 4 vCPUs (AMD EPYC).", "r²SCAN+rVV10 relaxation in VASP, 6 runs (100 atoms): 287 to 1,401 s each on 16 vCPUs (AMD EPYC, Intel Xeon).", "r²SCAN response to a field in VASP, 4 runs (100 atoms): 1,054 to 3,078 s each on 16 vCPUs (AMD EPYC, Intel Xeon).", "r²SCAN+rVV10 force constants in VASP, 4 runs (100 atoms): 496 to 674 s each on 16 vCPUs (AMD EPYC, Intel Xeon).", "r²SCAN+rVV10 elastic constants in VASP, 6 runs (100 atoms): 605 to 1,113 s each on 16 vCPUs (AMD EPYC, Intel Xeon).", "HSE06 levels in VASP, 4 runs (100 atoms): 168 to 357 s each on 16 vCPUs (AMD EPYC).", "r²SCAN optical spectrum in VASP, 4 runs (100 atoms): 460 to 588 s each on 16 vCPUs (AMD EPYC, Intel Xeon)."]}